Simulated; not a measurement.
{"formula": "Sr2Pt3Zn4In", "space_group": "P-4m2", "property": "Bader charges", "method": {"name": "r²SCAN, with Bader's analysis of the density", "program": "our DFT code", "known_error": "In our tests on over 100 crystals, our DFT code's and VASP's mean charges of an element differed by 0.01 e in the median, and by about 0.3 e at most, in perchlorates, where our DFT code's match a calculation with all the electrons."}, "notes": ["Sites are numbered by element in the order of the structure's list, and are given only where an element's atoms differ by 0.05 e or more.", "A Bader charge is not an oxidation state: in a salt it's usually smaller, and in an alloy it also counts how the atoms share the space.", "Our own script averages the atoms' charges, and gives any maximum of the density on a bond between two like atoms of a non-metal or metalloid to those atoms.", "Electrons between the atoms, as in an electride, count as an atom's unless the density has a maximum there.", "The values leave out spin–orbit coupling."], "values": {"mean_charges_e": {"Sr": 1.42, "Pt": -1.28, "Zn": 0.2, "In": 0.2}, "charges_of_unlike_sites_e": {"Pt1": -1.16, "Pt2": -1.34, "Zn1": 0.37, "Zn2": 0.36, "Zn3": 0.04}, "mean_basin_volumes_Å3": {"Sr": 18.3, "Pt": 27.4, "Zn": 15.6, "In": 21.7}}, "structure": {"cell": {"a": 4.235, "c": 11.303}, "sites": [["Sr", "2g", 0, 0.5, 0.2619], ["Pt", "1a", 0, 0, 0], ["Pt", "2g", 0, 0.5, 0.6292], ["Zn", "1c", 0.5, 0.5, 0.5], ["Zn", "1d", 0, 0, 0.5], ["Zn", "2g", 0, 0.5, 0.8539], ["In", "1b", 0.5, 0.5, 0]], "relaxed_in": "r²SCAN", "starting_structure": "a calculated one from the Alexandria database"}, "ground_state": {"method": "r²SCAN", "program": "our DFT code", "energy_above_hull_meV_per_atom": 50, "magnetic_order": "none"}, "run_times": {"this_property": ["Our DFT code, r²SCAN single point with Bader charges (10 atoms, 432 k-points): 41 s on 4 vCPUs (AMD EPYC)."]}}